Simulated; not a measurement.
{"formula": "Zr2RuGa8", "space_group": "P4/mmm", "property": "optical response and colour of a metal", "method": {"name": "r²SCAN", "program": "dft", "known_error": "In our tests on 21 metals, its reflectance near 633 nm missed the measured one by 4 percentage points in the median, but by 19 to 28 in copper, TiN and AuAl₂, and in an earlier test by 38 in VN."}, "notes": ["The spectrum is that of independent particles, without local fields or spin–orbit coupling. The free electrons' damping isn't calculated, but taken as 0.1 eV. The transitions between bands are smeared by 0.1 eV, and their lifetimes, which would smooth peaks and dips, are left out.", "A reflectance is a flat surface's at normal incidence, and the colour is that of its mirror reflection in daylight. They and ε are means over polarisations. The film is free-standing and has that mean ε, and the sunlight is AM1.5G. The sphere is far smaller than the wavelength, and a value for a range is a mean over photon energy. The dip is the lowest clear local minimum from 390 to 750 nm, and its place is only rough.", "The lowest plasmon is taken as the first energy at which ε₁ rises through zero with an ε₂ under 2, or under 5 if that zero is sharp. The strongest peak of energy loss can lie far higher. Over 8 eV ε₁ often grazes zero, so the plasmon can be many eV wide, and another zero could have counted. Its energy hasn't been tested against measurement."], "structure": {"cell": {"a": 4.149, "c": 10.822}, "sites": [["Zr", "2g", 0, 0, 0.3132], ["Ru", "1a", 0, 0, 0], ["Ga", "2e", 0, 0.5, 0.5], ["Ga", "2h", 0.5, 0.5, 0.3119], ["Ga", "4i", 0, 0.5, 0.1263]], "relaxed_in": "r²SCAN", "starting_structure": "a calculated one, made by putting other elements into a structure from the Materials Project or the Crystallography Open Database and relaxing it with the learned potential PET-OMat"}, "values": {"unscreened_plasma_energy_of_free_electrons_eV": 5.34, "least_unscreened_plasma_energy_over_polarisations_eV": 4.62, "polarisation_of_plasmon_and_onset": "across c", "lowest_plasmon_eV": 15.26, "interband_onset_eV": null, "reflectance_percent": {"450 nm": 54, "550 nm": 50, "633 nm": 54, "650 nm": 54}, "permittivity_at_633_nm": {"ε1": -0.43, "ε2": 20}, "dip_in_reflectance": {"wavelength_nm": 530, "reflectance_percent": 49}, "interband_ε2": {"0.5 eV": 47, "0.75 eV": 31, "1 eV": 37, "1.25 eV": 30, "1.5 eV": 23, "2 eV": 19, "3 eV": 17, "5 eV": 12}, "plasmonic_quality_−ε1/ε2_at_633_nm": 0.02, "colour_CIELAB": {"L*": 77, "a*": 3, "b*": -2, "C*": 4}, "sunlight_absorbed_by_an_opaque_piece_percent": 39, "daylight_through_a_10_nm_film_percent": 24, "width_of_hyperbolic_range_eV": 0.0, "absorption_of_a_small_sphere_in_water_um2_per_um3": {"400 to 700 nm": 13, "700 to 1350 nm": 5.3}, "mean_interband_ε2_from_800_to_2500_nm": 32}, "ground_state": {"method": "r²SCAN", "program": "dft", "energy_above_hull_meV_per_atom": 31, "magnetic_order": "none"}, "notes_on_the_results": {"notes": ["The free electrons' plasma energy is 5.34 eV (5.7 across c and 4.6 along c). The plasmon is given for light polarised across c, where the crystal conducts best. That polarisation's ε₁ first rises through zero at 2.08 eV, but with an ε₂ of 18 that is too damped to count as a plasmon. The lowest zero that is sharp, or has little loss, is the plasmon at 15.26 eV.", "For light polarised across c, the ε₂ of the transitions between bands is already over 1 at 0.3 eV, the lowest energy that is looked at, so no onset is given. A clear window, in which it stays under 1 just above the plasmon, is looked for only where the plasmon lies under 5 eV.", "The absorption of a small sphere of it in water has no strong, clear peak between 0.5 and 5 eV, but rises to 46 μm² per μm³ by 5 eV. The sphere's plasmon needs ε₁ near −3.5 and a small ε₂.", "From 0.82 eV to 1.08 eV, ε₁ is negative for one polarisation and positive for another, and that is the widest of several such stretches. But to count as hyperbolic it has to be larger in size than ε₂ in both, and no such range is 0.05 eV wide. Within that stretch it comes nearest at 0.92 eV, where ε is −23 + 33i across c and 14 + 41i along c."]}, "run_times": {"this_property": ["r²SCAN single point with independent-particle optics (11 atoms, 324 k-points, 162-point k-mesh for the optics, 145 bands, k·p interpolation between the k-points): 1.8 min on 4 vCPUs (AMD EPYC)."]}}